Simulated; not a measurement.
{"formula": "DyCoSn2", "space_group": "P-1", "property": "electric field gradients and quadrupole couplings", "method": {"name": "r²SCAN", "program": "our DFT code", "known_error": "In our tests on 74 crystals, none a known magnet or with a U, 83 quadrupole couplings lay typically 10% from the measured ones, but small ones can be far off, and in four salts with nearly degenerate d orbitals Fe's Mössbauer splittings were mostly 1.6 to 3 times too large."}, "notes": ["The gradients are for atoms at rest. Vzz is the tensor's principal value of largest size. A coupling is the size of eQVzz/h, for the isotope's tabulated quadrupole moment Q (Stone, IAEA, INDC(NDS)-0833, 2021). A site's number counts its element's sites in the structure's order.", "Spin–orbit coupling is left out, which can move the gradients at and beside Sn. In our tests it moved some heavy elements' by next to nothing, and Bi's in Bi₂Se₃ by over half.", "The gradients are those of the magnetic state, whose order, uneven filling of the orbitals or slight distortion can give a site a gradient or an asymmetry that the structure's symmetry forbids. Where it makes a site's atoms differ, the largest is given. An NQR line leaves out the hyperfine field of that order, which would split it.", "In our tests on five metals of lanthanides with 4f in the core, each relaxed in both codes, our DFT code's and VASP's gradients at atoms other than the lanthanide and Pt differed by up to a quarter, and small ones and their asymmetries by more.", "Any hyperfine field from the 4f moments of Dy is left out.", "The remaining notes are on the crystal's structure and ground state.", "Dy is calculated as trivalent, with its 4f electrons held in the core, so their moment and levels are left out. Its PAW file is pslibrary's, regenerated with an added f projector that was set by agreement with VASP.", "r²SCAN puts the magnetic metals Cr, Fe and Co too low in energy beside many of their compounds, so one that has been made can seem unstable, most of all where that element is among its competing phases.", "The ground state's values with spin–orbit coupling are our DFT code's without it, plus the changes that VASP finds in r²SCAN, since our DFT code can't add it with our PAW files that hold 4f electrons in the core."], "caution": "Some of these results are doubtful; see the notes after them.", "values": {"sites": {"Dy": {"Vzz_1e21_V_per_m2": null}, "Co": {"Vzz_1e21_V_per_m2": -2.01, "asymmetry": 0.28, "Vzz_axis": "towards a neighbouring Sn", "isotope": "59Co", "quadrupole_coupling_size_MHz": 20.5, "highest_NQR_line_MHz": 4.35}, "Sn1": {"Vzz_1e21_V_per_m2": -13.8, "asymmetry": 0.07}, "Sn2": {"Vzz_1e21_V_per_m2": -25.4, "asymmetry": 0.03}}}, "structure": {"cell": {"a": 4.321, "b": 4.355, "c": 9.369, "alpha": 96.03, "beta": 90.09, "gamma": 90.33}, "sites": [["Dy", "2i", 0.2487, 0.2025, 0.242], ["Co", "2i", 0.2503, 0.2924, 0.655], ["Sn", "2i", 0.2502, 0.7537, 0.5001], ["Sn", "2i", 0.2505, 0.3233, 0.9194]], "relaxed_in": "r²SCAN", "starting_structure": "a calculated one from the Materials Project"}, "ground_state": {"method": "r²SCAN", "program": "our DFT code", "energy_above_hull_meV_per_atom": 92, "magnetic_order_without_4f_moments": "antiferromagnetic"}, "notes_on_the_results": {"notes": ["In 10²¹ V/m², Vzz comes out as +5.34 (asymmetry 0.14) at Dy. That isn't given as a value, since the 4f electrons are frozen as a round shell, which leaves out their own gradient.", "By Löwdin's projections, Co's d orbitals hold 7.99 electrons, and dxy + dx²−y² − (dxz + dyz)/2 − dz² is −0.06, with z along the axis of Vzz. These counts move charge from anions to cations, so they compare only between sites with like neighbours, and to about 0.03 electron. A positive imbalance makes Vzz more positive, but uneven p orbitals, which aren't counted, often outweigh it.", "At Sn1 and Sn2, a coarser mesh of k-points may change the gradient by up to a quarter, or by 0.04 × 10²¹ V/m² where it is small.", "The remaining notes are on the crystal's structure and ground state.", "The crystal's structure is within 0.1 Å of space group P2_1/m.", "The crystal's relaxation began in space group Cmcm with 8 atoms in the primitive cell, and didn't keep that symmetry.", "Another structure of this formula, one from Alexandria in space group Cmcm, lies 19 meV per atom below the crystal.", "Only some starts reach its moments, and DFT often gives such a metal moments that the real one lacks, so this one's may not be real."]}, "run_times": {"this_property": ["Our DFT code, r²SCAN single point with electric field gradients, 2 runs (16 atoms, spin-polarised): 3.2 min (280 k-points) and 3.9 min (630 k-points) on 16 vCPUs (AMD EPYC).", "Our DFT code, r²SCAN single point (16 atoms, 280 k-points, spin-polarised): 2.9 min on 16 vCPUs (AMD EPYC).", "Together these used 2.6 vCPU-hours."]}}